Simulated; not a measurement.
{"formula": "Mg2CdTe3", "space_group": "Cc", "property": "surface energy and band edges", "of": {"face": "(0 1 0)", "termination": "MgCdTe2, with Mg2Te2 at 2.28 Å beneath it as cut"}, "method": {"name": "r²SCAN+rVV10 on a slab, with HSE06 for the band edges that are marked so", "program": "dft", "known_error": "In our tests on ten faces, ionisation energies were on average 0.4 eV off in HSE06 and 0.8 in r²SCAN, and up to 1.1 and 1.7 too low (MgO), and seven faces' affinities 0.3 and 0.4 eV off on average, and up to 0.9 and 1.2; the surface energy is untested."}, "notes": ["The cut breaks 3.4 Cd–Te (2.83 Å) and 3.4 Mg–Te (2.78 Å) bonds per nm², for the two new faces together.", "The slab is bare and stoichiometric. A learned potential (PET-OMat) chose its cut and starting positions, from which r²SCAN+rVV10 relaxed it, with its middle held. A reconstruction may have been missed.", "The remaining notes are on the crystal's structure and ground state.", "The gap in r²SCAN+rVV10 is typically 20 to 30% too narrow, by our tests.", "With spin–orbit coupling a gap in r²SCAN+rVV10 is usually too narrow, so it needn't be nearer the real one than the gap without."], "structure": {"cell": {"a": 7.914, "b": 13.713, "c": 7.921, "beta": 109.45}, "sites": [["Mg", "4a", 0, 0.0831, 0], ["Mg", "4a", 0.0017, 0.2495, 0.5001], ["Cd", "4a", 0.0016, 0.4161, 1.0007], ["Te", "4a", 0.3733, 0.0853, 0.122], ["Te", "4a", 0.3748, 0.2524, 0.6272], ["Te", "4a", 0.3806, 0.4166, 0.1272]], "relaxed_in": "r²SCAN+rVV10", "starting_structure": "a calculated one from the Alexandria database", "slab": {"atoms": 36, "thickness_A": 20.6, "surface_cell": {"a": 7.91, "b": 7.92, "gamma": 70.5}}}, "values": {"surface_energy_J_per_m2": 0.43, "ionisation_energy_eV": 6.01, "electron_affinity_eV": 3.61, "ionisation_energy_hse06_eV": 6.23, "electron_affinity_hse06_eV": 3.52, "gap_at_face_eV": 2.4, "tensile_surface_stress_averaged_over_directions_N_per_m": 0.2, "outer_atoms_move_out_from_slab_middle_A": {"Te": 0.2, "Cd": -0.58, "Mg": -0.54}}, "ground_state": {"method": "r²SCAN+rVV10", "program": "dft", "energy_above_hull_meV_per_atom": 2, "magnetic_order": "none"}, "notes_on_the_results": {"notes": ["The values leave out spin–orbit coupling, which takes the crystal's gap from 2.40 to 2.14 eV, and can move both band edges."]}, "run_times": {"this_property": ["The learned potential PET-OMat, first guess at the structure, which DFT may not use (12 atoms): 10 s on 4 vCPUs (Intel Xeon).", "The learned potential PET-OMat, screening and relaxations of candidate slabs, 3 runs (at most 128 atoms): from 45 s (1 face) to 7.5 min (15 faces) on 16 vCPUs, summing to 9.2 min.", "r²SCAN+rVV10 relaxation in a fixed cell (24 atoms, 9 k-points, cell with vacuum, 4 steps): 61 s on 4 vCPUs (AMD EPYC 9R45).", "r²SCAN+rVV10 relaxation in a fixed cell, 5 runs (cell with vacuum): from 46 s (36 atoms, 9 k-points, 5 steps) to 2.9 min (96 atoms, 4 k-points, 5 steps) on 16 vCPUs, summing to 8.7 min.", "r²SCAN+rVV10 single point, 6 runs: from 18 s (12 atoms, 33 k-points) to 2.1 min (60 atoms, 4 k-points, cell with vacuum) on 4 vCPUs, summing to 4.8 min.", "r²SCAN+rVV10 single point, 8 runs (cell with vacuum): from 19 s (60 atoms, 1 k-point) to 2.6 min (60 atoms, 3 k-points) on 16 vCPUs, summing to 9.1 min.", "r²SCAN+rVV10 single point with band energies, 3 runs (cell with vacuum): from 72 s (36 atoms, 9 k-points, bands at 20 k-points) to 5.3 min (96 atoms, 4 k-points, bands at 12 k-points) on 16 vCPUs (AMD EPYC), summing to 11 min.", "r²SCAN+rVV10 single point with band energies (12 atoms, 3×3×3 k-mesh, bands at 1 k-point): 14 s on 4 vCPUs (AMD EPYC).", "HSE06 single point with band energies (12 atoms, 3×3×3 k-mesh, bands at 1 k-point): 31 s on 16 vCPUs (AMD EPYC).", "HSE06 single point, 2 runs (cell with vacuum): 7.2 min (24 atoms, 4 k-points) and 7.5 min (60 atoms, 1 k-point) on 16 vCPUs (AMD EPYC).", "HSE06 single point (60 atoms, 2 k-points, cell with vacuum): 26 min on 32 vCPUs (Intel Xeon).", "Together these used 29 vCPU-hours.", "These runs were for 3 cuts of its faces together."]}}